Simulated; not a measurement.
{"formula": "Sr2MnGe2O7", "space_group": "P-42_1m", "property": "effective masses", "method": {"name": "r²SCAN+U without spin–orbit coupling or phonons, as the bare bands' conductivity masses, averaged over each edge's carriers at 300 K", "program": "The DFT code and BoltzTraP2 26.3.1"}, "notes": ["A carrier's mass is the harmonic mean over directions.", "The distance to the next band is the least at one k-point, among the states within 0.1 eV of the edge.", "The moments are held in their order, which a real crystal may have lost at 300 K. Another order, even of nearly the same energy, can halve or double a heavy mass.", "Values are capped at 50 mₑ. A heavier mass is only rough, and the interpolation's noise can make it far too light.", "These masses can depend strongly on the U, and with the same U two codes differed by a quarter in one of our tests. Real carriers in such a crystal may hop as small polarons, which are left out.", "The remaining notes are on the crystal's structure and ground state.", "In our tests on oxides of divalent Mn or Ni, the gap in r²SCAN with a U was mostly too narrow, by up to 1.8 eV.", "r²SCAN+U can choose the wrong magnetic order, or give one to a crystal that really has none."], "caution": "Some of these results are doubtful; see the notes after them.", "values": {"electron_mass_mₑ": 0.43, "electron_masses_by_direction_mₑ": {"in the ab plane": 0.43, "along c": 0.44}, "electron_density_of_states_mass_mₑ": 0.43, "effective_density_of_conduction_states_at_300_K_per_cm3": 7e+18, "conduction_bottom_at": "Γ", "distance_to_the_next_conduction_band_of_its_spin_eV": 1.94, "hole_mass_mₑ": "over 50", "hole_masses_by_direction_mₑ": {"in the ab plane": "over 50", "along c": 32}, "hole_density_of_states_mass_mₑ": 19, "effective_density_of_valence_states_at_300_K_per_cm3": 2e+21, "valence_top_at": "M", "distance_to_the_next_valence_band_of_its_spin_eV": 0.13}, "structure": {"cell": {"a": 8.294, "c": 5.32}, "sites": [["Sr", "4e", 0.1661, 0.6661, 0.4939], ["Mn", "2a", 0, 0, 0], ["Ge", "4e", 0.359, 0.859, 0.0565], ["O", "2c", 0, 0.5, 0.8127], ["O", "4e", 0.3614, 0.8614, 0.7327], ["O", "8f", 0.0806, 0.1843, 0.7835]], "relaxed_in": "r²SCAN+U (U = 1.7 eV on Mn)", "starting_structure": "a calculated one from the Materials Project"}, "ground_state": {"method": "r²SCAN+U", "program": "dft", "energy_above_hull_meV_per_atom": 0, "magnetic_order": "antiferromagnetic"}, "notes_on_the_results": {"notes": ["Holes, whose edge lies at M: 230 mₑ in the ab plane and 32.4 along c, with a harmonic mean of 75. Their density-of-states mass, with all bands and valleys, is 18.6 mₑ. At the edge's own wavevector, the next band of its spin lies 0.29 eV lower. Among the states within 0.1 eV of the edge, that vertical distance falls to about 0.13 eV."], "on_the_method": {"known_error": "We have no test on magnets or on bands as narrow as its holes', whose masses depend strongly on the functional and the U, and whose real carriers often hop as small polarons."}}, "run_times": {"this_property": ["r²SCAN+U single point with band energies, 6 runs (24 atoms, 175 k-points, spin-polarised): from 26 s (bands at 28 k-points) to 2.5 min (bands at 320 k-points) on 16 vCPUs (AMD EPYC), summing to 7.5 min.", "BoltzTraP2, band interpolation and Boltzmann transport (24 atoms, 8 bands, 168 irreducible k-points): 9 s on 4 vCPUs (AMD EPYC).", "Together these used 2.0 vCPU-hours."]}}